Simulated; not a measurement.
{"formula": "Y2O3", "space_group": "Ia-3", "property": "each d shell's own U and V, and the gap and moments with them", "method": {"name": "linear response for U and V, starting from the crystal as relaxed in r²SCAN", "program": "dft", "settings": {"element": "Y"}, "run_in": "PBEsol+U+V", "as_run": ["The DFT code calculated U and V by linear response in PBEsol, without spin and with no atom moved, and repeated that until they were self-consistent."], "by_quantity": ["band gap: PBEsol with its own U and V"], "in_general": "U, the repulsion within a d shell, and V, that with the ligands' p shells, come from their occupations' response to shifted levels, self-consistently in PBEsol, on the ground state's structure and magnetic order. A U belongs to its functional and orbitals, here the 2+ ions'. Gaps missed measured ones by 0.7 eV on average. A 3d oxide's valence top can be falsely O p, as in LiCoO₂. The DFT code calculates the states, their responses and each U and V. Our own scripts take means, gaps and orbitals' shares from its outputs, and the middle of any V that it gives only as a range.", "caveats": ["U and V are calculated, but the orbitals on which they act were chosen here partly for giving gaps nearer to some measured ones, perhaps including this crystal's."]}, "notes": ["The DFT code calculated U and V by linear response in PBEsol, without spin and with no atom moved, and repeated that until they were self-consistent."], "structure": {"cell": {"a": 10.61}, "sites": [["Y", "8a", 0, 0, 0], ["Y", "24d", 0.2825, 0, 0.25], ["O", "48e", 0.0983, 0.1408, 0.6299]], "relaxed_in": "r²SCAN", "starting_structure": "a measured one from the Crystallography Open Database"}, "values": {"mean_U_by_linear_response_in_eV": 2.78, "mean_V_to_the_ligands_by_linear_response_in_eV": 0.8, "band_gap_by_PBEsol+U+V_in_eV": 4.08, "largest_moment_of_an_atom_by_PBEsol+U+V_in_μB": 0, "d_share_of_the_valence-band_top_by_PBEsol+U+V_in_%": 3}, "notes_on_the_results": {"notes": ["U: Y1 2.84 and Y2 2.76 eV. V: Y–O 0.85 eV at 2.25 Å and 0.71 eV at 2.34 Å, with 0.82 eV at lengths between.", "Raising the d levels of one Y atom drives electrons out of its shell at 0.189 per eV with the potential held, and at 0.128 once the other electrons have responded, on average over the Y atoms. U is roughly the difference of those two rates' reciprocals.", "Occupations of the natural d orbitals, out of 1: Y1, 1.29 electrons, 0.19 × 2, 0.09 × 3 of each spin; Y2, 1.32 electrons, 0.18 × 2, 0.11, 0.09 × 2 of each spin.", "Band gap: U and V give 4.08 eV, the same U alone gives 3.94 eV, and plain PBEsol gives 4.04 eV.", "Within 0.3 eV of the k-mesh's band edges, the valence band is 94% O p and 3% Y d, and the conduction band 10% Y d, 3% O p and 87% other orbitals. Here d is counted on the 2+ ions' orbitals, and the other orbitals are all the rest, such as s bands and the other cations' empty shells."]}, "run_times": {"this_calculation": ["PBEsol+U+V self-consistent Hubbard parameters by DFPT with ground states and bands (40 atoms, 2×2×2 k-mesh, 1×1×1 q-mesh): 3.8 min on 32 vCPUs (AMD EPYC)."]}}